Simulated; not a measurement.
{"formula": "C14H24AuKN2O6S2", "space_group": "P-1", "property": "band gap under pressure", "method": {"name": "r²SCAN+rVV10, from cells of slightly less and more volume with the shape and atoms relaxed, at 0 K", "program": "dft", "known_error": "In our tests of r²SCAN on nine mostly stiff crystals without moments, the gap's dE/d ln V was on average 1.0 eV from the measured one and its dE/dP 7 meV per GPa, though a soft crystal's error per GPa can be many times that."}, "notes": ["Its molecules, chains or layers are only weakly bound to one another, so the modulus, and any slope per GPa, is rough.", "The slopes leave out spin–orbit coupling, which can change them.", "The remaining notes are on the crystal's structure and ground state.", "In our tests on compounds of Rh, Ir, Pd, Pt or Au with oxygen or a halogen, the gap in r²SCAN+rVV10 was typically 30 to 50% narrower than HSE06's, which may itself be too wide."], "caution": "Some of these results are doubtful; see the notes after them.", "structure": {"cell": {"a": 7.046, "b": 7.996, "c": 10.222, "alpha": 74.93, "beta": 70.05, "gamma": 72.86}, "sites": [["K", "1a", 0, 0, 0], ["Au", "1h", 0.5, 0.5, 0.5], ["C", "2i", 0.0759, 0.6638, 0.298], ["C", "2i", 0.1034, 0.823, 0.3355], ["C", "2i", 0.1126, 0.4241, 0.8127], ["C", "2i", 0.2309, 0.0822, 0.2393], ["C", "2i", 0.2804, 0.3546, 0.8854], ["C", "2i", 0.3358, 0.1885, 0.103], ["C", "2i", 0.3951, 0.7896, 0.6737], ["O", "2i", 0.079, 0.2801, 0.7733], ["O", "2i", 0.2048, 0.2411, 0.0137], ["O", "2i", 0.2052, 0.927, 0.2103], ["N", "2i", 0.2822, 0.817, 0.7838], ["H", "2i", 0.0304, 0.5102, 0.1164], ["H", "2i", 0.0299, 0.5676, 0.3947], ["H", "2i", 0.0485, 0.0976, 0.614], ["H", "2i", 0.0783, 0.162, 0.2882], ["H", "2i", 0.1605, 0.5237, 0.7184], ["H", "2i", 0.197, 0.7781, 0.4103], ["H", "2i", 0.2235, 0.5976, 0.2306], ["H", "2i", 0.3258, 0.045, 0.3125], ["H", "2i", 0.3166, 0.4679, 0.9067], ["H", "2i", 0.3616, 0.3057, 0.1259], ["H", "2i", 0.4221, 0.2812, 0.8182], ["H", "2i", 0.4881, 0.1108, 0.0517], ["S", "2i", 0.438, 0.2395, 0.4842]], "relaxed_in": "r²SCAN+rVV10", "starting_structure": "a measured one from the Crystallography Open Database"}, "values": {"gap_slope_with_pressure_meV_per_GPa": 23.3, "gap_slope_with_log_volume_eV": -0.28, "least_direct_gap_slope_with_log_volume_eV": -0.46, "hydrostatic_bulk_modulus_GPa": 12.1}, "ground_state": {"method": "r²SCAN+rVV10", "program": "dft", "energy_above_hull_meV_per_atom": 238, "band_gap_eV": 3.82, "band_gap_with_spin_orbit_eV": 3.78, "magnetic_order": "none"}, "notes_on_the_results": {"notes": ["With 2% less and more volume (steps of 0.02 in ln V), and the shape and atoms relaxed, the pressure changes by +0.26 and −0.22 GPa, which is a bulk modulus of 12.1 GPa. Each 1% of volume changes a by 0.39%, b by 0.31% and c by 0.19%, and the angles too.", "The r²SCAN+rVV10 gap changes by +6 meV when squeezed and by −5 meV when stretched, so dE/d ln V is −0.28 eV and dE/dP is 23.3 meV per GPa.", "The least direct gap changes by +9 meV when squeezed and by −9 meV when stretched, so its dE/d ln V is −0.46 eV and its dE/dP is 38.2 meV per GPa.", "A slope of under 1 eV in the volume is within the method's error, so even its sign is unsure."]}, "run_times": {"this_property": ["r²SCAN+rVV10 relaxation in a fixed cell, 11 runs (50 atoms, 90 k-points): from 26 s (1 step) to 89 s (7 steps) on 16 vCPUs (AMD EPYC), summing to 10 min.", "r²SCAN+rVV10 single point with band energies, 3 runs (50 atoms, 18 k-points): from 13 s to 17 s (both of those: bands at 53 k-points) on 16 vCPUs (AMD EPYC), summing to 45 s.", "Together these used 2.9 vCPU-hours."]}}